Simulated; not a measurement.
{"formula": "TlAsS2", "space_group": "P2_1/c", "property": "relaxed structure and ground state", "method": {"name": "revPBE+D3", "program": "dft", "in_general": "The crystal is relaxed with density functional theory in a plane-wave PAW code, using revPBE+D3, with spin. That is revPBE, a GGA functional, with the D3(BJ) correction for dispersion forces. DFT starts from a learned potential's guess (PET-MAD or PET-OMat) where that lies near the starting structure, and from the starting structure too where the guess goes far. A few collinear magnetic orders are tried wherever a moment survives, and the relaxation keeps the starting symmetry unless such an order lowers it. All this is at 0 K, for perfectly ordered crystals, without zero-point energy, spin–orbit coupling or a Hubbard U.", "caveats": ["Spin–orbit coupling, which is left out, may narrow this gap. In our tests on 202 insulators with thallium, pooled over methods from PBE and r²SCAN to hybrids and G₀W₀, it took 0.15 eV off the gap in the median, and up to 1.0."]}, "structure": {"cell": {"a": 6.026, "b": 11.24, "c": 12.177, "beta": 104.35}, "sites": [["Tl", "4e", 0.1609, 0.1898, 0.0523], ["Tl", "4e", 0.2702, 0.5546, 0.9019], ["As", "4e", 0.2276, 0.6726, 0.1944], ["As", "4e", 0.4533, 0.0833, 0.865], ["S", "4e", 0.1898, 0.557, 0.6504], ["S", "4e", 0.2613, 0.0362, 0.6798], ["S", "4e", 0.2879, 0.6841, 0.38], ["S", "4e", 0.4084, 0.2121, 0.3304]], "relaxed_in": "revPBE+D3", "starting_structure": "a measured one from the Crystallography Open Database", "before_relaxation": {"space_group": "P2_1/c", "cell": {"a": 6.114, "b": 11.313, "c": 12.296, "beta": 104.21}, "sites": [["Tl", "4e", 0.1628, 0.1879, 0.0523], ["Tl", "4e", 0.2644, 0.5557, 0.8989], ["As", "4e", 0.227, 0.6649, 0.1948], ["As", "4e", 0.466, 0.0863, 0.8647], ["S", "4e", 0.188, 0.557, 0.651], ["S", "4e", 0.271, 0.039, 0.683], ["S", "4e", 0.285, 0.689, 0.378], ["S", "4e", 0.425, 0.212, 0.333]]}}, "values": {"volume_Å3_per_atom": 24.97, "density_g_per_cm3": 5.71, "formation_energy_eV_per_atom": -0.292, "band_gap_eV": 1.42, "least_direct_gap_eV": 1.59, "magnetic_order": "none"}, "measured": ["Measured at an unlisted temperature: a = 6.114 Å, b = 11.313 Å, c = 12.296 Å and β = 104.21° (Balić-Žunić et al., Neues Jahrbuch für Mineralogie, Abhandlungen 168, 213, 1995; COD 9011731). The relaxed volume is 3.1% smaller. In the measured cell, the relaxed fractional coordinates put every atom within 0.10 Å of its measured place."], "notes_on_the_results": {"notes": ["Relaxed TlAsS₂: space group P2_1/c, 32 atoms in the primitive cell, 24.97 Å³ per atom, 5.71 g/cm³", "Neighbours: Tl1 has 7 S at 3.01 to 3.57 Å and 1 As at 3.42 Å [1 more As at 3.66 Å]. Tl2 has 5 S at 2.95 to 3.29 Å and 1 Tl at 3.41 Å [1 more S at 3.55 Å]. As1 has 3 S (1 at 2.20, 1 at 2.33 and 1 at 2.37 Å) [AsS₃ trigonal pyramid]. As2 has 3 S (1 at 2.22, 1 at 2.33 and 1 at 2.34 Å) and 1 Tl at 3.42 Å. S1 and S3 have 1 As at 2.20 to 2.22 Å and 3 Tl at 2.95 to 3.22 Å. S2 and S4 have 2 As at 2.33 to 2.37 Å (98 to 101° apart) and 3 Tl at 3.12 to 3.57 Å.", "DFT ends in this structure from the starting structure. From a learned potential's guess it ends instead in another form, with space group P2_1/c and 27.79 Å³ per atom, which is 10 meV per atom lower.", "Written out, that form is {\"group\": \"P2_1/c\", \"cell\": {\"a\": 6.343, \"b\": 11.46, \"c\": 12.574, \"beta\": 103.39}, \"sites\": [[\"Tl\", \"4e\", 0.161, 0.19, 0.0512], [\"Tl\", \"4e\", 0.2414, 0.5507, 0.8974], [\"As\", \"4e\", 0.2413, 0.6699, 0.2038], [\"As\", \"4e\", 0.4695, 0.0842, 0.8643], [\"S\", \"4e\", 0.1901, 0.5591, 0.6477], [\"S\", \"4e\", 0.29, 0.0325, 0.687], [\"S\", \"4e\", 0.2957, 0.6816, 0.3826], [\"S\", \"4e\", 0.421, 0.2168, 0.3269]]}", "Neighbours in that form: Tl1 has 6 S at 3.09 to 3.61 Å [1 more S at 3.74 Å]. Tl2 has 5 S at 3.08 to 3.46 Å [1 more S at 3.71 Å]. As1 and As2 have 3 S at 2.20 to 2.36 Å [AsS₃ trigonal pyramid]. S1 and S3 have 1 As at 2.20 to 2.22 Å and 3 Tl at 3.08 to 3.35 Å. S2 has 2 As at 2.33 and 2.36 Å (102° apart) and 4 Tl at 3.30 to 3.71 Å. S4 has 2 As at 2.33 and 2.34 Å (100° apart) and 2 Tl at 3.46 and 3.49 Å. The shortest Tl–As distance is 3.60 Å and Tl–Tl 3.85 Å.", "What follows is of the first structure, and not of that form.", "Formation energy: −0.292 eV per atom, from hcp Tl (space group P6_3/mmc), grey As (space group R-3m) and orthorhombic S₈ (space group Fddd).", "Magnetism: no moments survive from a start with parallel spins.", "Band gap (revPBE+D3): 1.42 eV, indirect, from a point near k = (0.42, 0, −0.37) to Γ. The least direct gap is 1.59 eV, at a point near k = (0.47, 0, −0.17). Spin–orbit coupling, which is left out, may narrow this gap. In our tests on 202 insulators with thallium, pooled over methods from PBE and r²SCAN to hybrids and G₀W₀, it took 0.15 eV off the gap in the median, and up to 1.0. Here k is in the reciprocal axes of the conventional cell."]}, "run_times": {"this_calculation": ["The learned potential PET-MAD, first guess at the structure, which DFT may not use (32 atoms): 12 s on 4 vCPUs (Intel Xeon).", "revPBE+D3 single point, 2 runs (32 atoms, 12 k-points, spin-polarised): 84 to 89 s each on 4 vCPUs (Intel Xeon).", "revPBE+D3 relaxation, 6 runs (32 atoms): from 19 s (12 k-points, 6 steps) to 50 s (12 k-points, 17 steps) on 16 vCPUs (Intel Xeon), summing to 3.6 min.", "revPBE+D3 single point with band energies, 3 runs (32 atoms, 12 k-points): from 17 s (bands at 20 k-points) to 33 s (bands at 63 k-points) on 16 vCPUs, summing to 68 s.", "s-dftd3, D3 dispersion energies at several volumes (32 atoms): 1 s on 4 vCPUs (Intel Xeon).", "Together these used 88 vCPU-minutes."]}}